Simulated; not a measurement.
{"material": "amorphous Ga₂O₃", "defect": "interstitial K", "method": "These results are calculated by density functional theory, in the hybrid HSE06 unless a key names another functional. The film is modelled by 6 periodic cells, with no surface, which were chosen from 8 for a low energy and a wide gap. First the learned potential PET-MAD-S 1.6 quenched them from the melt at about 50 K/ps, with springs to keep hot anions from pairing. r²SCAN then aged each by keeping whichever of over 100 local disturbances lowered it, and r²SCAN+rVV10 relaxed it to zero stress. Plain r²SCAN then relaxed its atoms once more. Each site is a random hollow of a cell. The film only relaxes about the defect, and isn't melted or annealed with it, so an impurity that was there during growth may be bonded otherwise. The search can move the defect by a bond or more, and to another place at each charge. Our plane-wave PAW DFT code relaxed each charge at fixed volume and spin, first in r²SCAN (500 eV) from distorted starts and from the neighbouring charges' structures, and then in HSE06 (450 eV) from the best of those, at the k-point (¼, ¼, ¼), with Γ too for the band edges. Spin–orbit coupling and zero-point motion are left out. Charged cells have Kumagai and Oba's correction, and vertical levels that of Gake et al., both in our own code, with the film's dielectric constants from perturbation theory in r²SCAN, at Γ in one to three of its cells.", "known_error": "In our tests, mostly on vacancies, H and main-group guests in oxides and nitrides, a site's thermodynamic level in HSE06 moved by 0.05 eV in VASP at the same structures (root mean square), by 0.2 in a cell four times as large, and by 0.2 with 60% more starts, which moved a mean of six sites by 0.1. Most hardly moved, and a few by 1 eV or more. Those starts moved HSE06's vertical levels by 0.4 eV, and formation energies in both HSE06 and r²SCAN by 0.2, apart from two sites in Si₃N₄. Where we compared them, HSE06's gaps of such cells lay from about 1.5 eV under measured ones (SiO₂ and AlN) to about 1 over (Nb₂O₅), so whether a level near an edge is in a real film's gap isn't settled.", "check_against_measurements": "In HSE06, eleven vertical levels in amorphous oxides were 0.9 eV from measured absorption, photoemission and detrapping energies (root mean square), which misses our bar of 0.6, though an absorption also has the attraction that these leave out. The error in a change was 1.2 eV, against 2.1 for predicting none. HSE06's thermodynamic levels in two silicate glasses failed against redox potentials in melts: under 80% of pairs were in order, and changes were worse than predicting none. A melt compensates each charge and these cells don't, and the errors follow the defect's charge, by about 1 eV for each unit.", "definitions": "A level is the Fermi level at which two relaxed charges are equal in energy, whatever barrier lies between them. A vertical level keeps the atoms of its first charge, and has no attraction between electron and hole. Each method's edges are its own highest filled and lowest empty levels of the same cell with nothing added. They can be tail states, and they and the film's own traps can lie on the miscoordinated atoms that a fast quench leaves. U is the level at which a charge gains an electron less that at which it loses one. It is given only at sites where every carrier is on or beside the defect, and the spin on the K changes in both steps with no bond between anions made or broken, so its mean needn't be the difference of the mean levels. A carrier counts as spread if under about half of it lies in a sphere of 15 atoms' volume. So small a cell can't hold a shallow, hydrogen-like state. A state with no unpaired electron is spin-restricted. Each method has its own state of each charge, which is the lowest that it found, except that one with a spread carrier has to be 0.7 eV lower to count, and one with a carrier trapped elsewhere 0.5 eV. Charges that weren't tried can be lower, as the film itself can trap further carriers. A bond is any contact within 0.45 Å of the covalent radii's sum that no third atom bridges at over 80°. Formation energies have the Fermi level at the method's own valence edge, and exchange atoms with bcc K. They leave out what the glass itself gained, where undoing the defect shows a gain. If the K held all the change, its formal valence would be the charge. An atom's spin or share is that in its Voronoi cell.", "charges_tried": ["+1", "0"], "site": "4 of 6", "place_angstrom": [7.63, 4.87, -0.1], "the_host_cells_atoms_by_number_of_bonds_in_r2scan": {"Ga": {"4": 15, "5": 23, "6": 4}, "O": {"3": 53, "4": 10}}, "structure_before_relaxing_made_from_the_r2scan_host": {"lattice_angstrom": [[10.569, -0.073, -0.268], [-0.071, 10.594, 0.08], [-0.266, 0.076, 10.57]], "positions_angstrom": {"Ga1": [5.75, 8.42, 4.75], "Ga2": [0.6, 3.63, 4.98], "Ga3": [1.84, 9.27, 3.07], "Ga4": [3.6, 7.51, 6.93], "Ga5": [6.19, 9.57, 7.2], "Ga6": [1.08, 9.78, 0.24], "Ga7": [9.38, 9.26, 2.07], "Ga8": [5.06, 2.81, 3.34], "Ga9": [3.12, 1.49, 0.92], "Ga10": [7.86, 6.61, 6.37], "Ga11": [5.91, 2.19, 6.37], "Ga12": [7.28, 0.48, 4.23], "Ga13": [10.01, 6.97, 4.43], "Ga14": [1.47, 3.83, 9.96], "Ga15": [7.93, 7.07, 0.19], "Ga16": [7.8, 3.69, 4.24], "Ga17": [5.35, 0.47, 9.79], "Ga18": [3.54, 5.74, 9.87], "Ga19": [9.54, 4.31, 1.7], "Ga20": [6.12, 4.52, 1.06], "Ga21": [9.98, 2.07, 9.99], "Ga22": [9.15, 9.82, 6.56], "Ga23": [0.94, 1.61, 7.55], "Ga24": [0.95, 8.21, 8.66], "Ga25": [3.84, 2.69, 8.31], "Ga26": [8.58, 10.05, 9.67], "Ga27": [7.16, 2.46, 9.34], "Ga28": [0.76, 6.53, 0.89], "Ga29": [4.34, 7.13, 2.34], "Ga30": [9.33, 5.62, 9.03], "Ga31": [4.71, 10.16, 2.38], "Ga32": [2.49, 4.43, 2.23], "Ga33": [7.83, 1.65, 1.48], "Ga34": [2.11, 6.01, 4.49], "Ga35": [7.45, 6.41, 3.06], "Ga36": [10.12, 1.03, 3.78], "Ga37": [4.97, 4.96, 5.73], "Ga38": [6.31, 5.44, 8.51], "Ga39": [8.95, 3.47, 7.28], "Ga40": [2.84, 1.27, 5.24], "Ga41": [1.12, 9.18, 5.79], "Ga42": [4.0, 8.6, 9.93], "O43": [0.43, -0.04, 6.88], "O44": [8.92, 7.64, 2.99], "O45": [-0.41, 0.32, 0.46], "O46": [7.54, 6.81, 8.97], "O47": [5.89, 4.25, 4.35], "O48": [6.12, 6.02, 6.78], "O49": [4.56, 4.07, 2.01], "O50": [2.29, 5.37, 0.38], "O51": [9.59, 3.0, 3.75], "O52": [5.73, 6.98, 3.63], "O53": [3.86, 1.63, 9.93], "O54": [7.19, 0.71, 10.33], "O55": [4.38, 1.34, 2.3], "O56": [2.17, 10.56, 1.52], "O57": [2.04, 2.95, 1.13], "O58": [0.43, 5.53, 5.16], "O59": [4.7, 8.76, 6.19], "O60": [2.31, 4.08, 4.12], "O61": [7.86, 4.58, 2.51], "O62": [4.3, 7.1, 0.54], "O63": [6.68, 6.37, 1.3], "O64": [6.91, 2.1, 3.29], "O65": [10.26, 9.3, 9.02], "O66": [3.53, 6.12, 5.72], "O67": [3.68, 8.76, 2.95], "O68": [2.22, 9.07, 9.74], "O69": [0.75, 8.31, 1.51], "O70": [6.37, 0.44, 5.93], "O71": [5.17, 9.58, 8.74], "O72": [8.52, 0.3, 2.54], "O73": [7.92, 9.82, 7.95], "O74": [8.43, 8.77, 0.51], "O75": [5.74, 1.76, 8.3], "O76": [0.14, 10.06, 3.44], "O77": [9.33, 5.82, 0.39], "O78": [2.75, 1.69, 7.1], "O79": [1.07, 1.89, 9.39], "O80": [8.8, 1.91, 8.52], "O81": [5.22, 4.94, 9.88], "O82": [4.89, 3.67, 7.04], "O83": [0.3, 6.75, 9.53], "O84": [6.77, 2.88, 0.52], "O85": [4.49, 2.01, 4.93], "O86": [3.97, 7.07, 8.64], "O87": [7.25, 8.35, 5.93], "O88": [0.05, 3.09, 6.8], "O89": [1.87, 8.08, 7.09], "O90": [2.86, 4.19, 8.85], "O91": [5.04, 9.78, 0.63], "O92": [2.44, 10.11, 4.85], "O93": [8.91, 0.4, 5.08], "O94": [0.57, 5.19, 2.26], "O95": [6.11, 9.78, 3.55], "O96": [9.38, 2.64, 0.97], "O97": [9.92, 8.24, 5.85], "O98": [7.6, 4.12, 8.68], "O99": [9.11, 5.48, 7.18], "O100": [8.26, 5.86, 4.7], "O101": [1.15, 1.82, 4.69], "O102": [10.25, 3.99, 9.39], "O103": [7.62, 3.04, 6.01], "O104": [1.25, 7.81, 4.33], "O105": [2.91, 6.18, 2.83], "K106": [7.63, 4.87, -0.1]}}, "gap_in_hse06_ev": 3.67, "gap_in_r2scan_ev": 2.52, "levels": [{"charges": "+1/0", "above_valence_edge_in_hse06_ev": 4.06, "below_conduction_edge_in_hse06_ev": -0.39, "above_valence_edge_in_r2scan_ev": 3.16, "notes_on_hse06": ["Here it lies above the conduction edge, so charge 0 is at best metastable.", "Here a carrier lies mainly on the film's atoms beyond the defect's first neighbours at charge 0, in a trap that the film has anyway or that the defect made."]}], "states_in_hse06": [{"charge": "+1", "unpaired_electrons": 0, "lowest_of_the_charges_tried_at_fermi_levels": "throughout the gap", "formation_energy_in_r2scan_ev": -1.17, "correction_included_in_hse06_ev": 0.37, "bonds_of_the_added_K": "O at 2.40, O at 2.41, O at 2.43, O at 2.44, O at 2.48, O at 2.55, O at 2.71 Å", "unpaired_electrons_tried_in_either_method": [0], "starts": {"HSE06": 1, "r²SCAN": 7}, "largest_force_ev_per_angstrom": 0.037, "relaxed_positions_of_atoms_that_moved_over_0.15_angstrom": {"Ga1": [5.95, 8.35, 4.67], "Ga2": [0.7, 3.62, 5.2], "Ga4": [3.73, 7.58, 6.83], "Ga10": [7.76, 6.64, 6.53], "Ga15": [8.05, 7.16, -0.15], "Ga16": [7.67, 3.92, 4.4], "Ga18": [3.15, 5.82, 9.57], "Ga19": [9.8, 3.81, 2.38], "Ga20": [5.8, 4.59, 0.83], "Ga21": [9.94, 1.87, 10.1], "Ga24": [1.28, 8.44, 8.53], "Ga27": [7.0, 2.46, 9.31], "Ga28": [0.81, 6.52, 1.12], "Ga30": [10.26, 5.88, 8.62], "Ga35": [7.55, 6.38, 2.9], "Ga36": [10.24, 0.97, 3.92], "Ga38": [6.05, 5.5, 8.44], "Ga39": [8.92, 3.58, 7.45], "Ga42": [4.15, 8.52, 9.92], "O45": [-0.41, 0.14, 0.48], "O46": [7.15, 6.97, 8.76], "O48": [6.0, 6.03, 6.66], "O51": [9.72, 2.87, 3.92], "O52": [5.83, 7.03, 3.39], "O59": [4.87, 8.76, 6.08], "O61": [8.14, 4.57, 2.7], "O63": [7.0, 6.14, 1.05], "O65": [10.37, 9.08, 9.08], "O68": [2.4, 9.17, 9.8], "O69": [0.93, 8.28, 1.57], "O77": [9.89, 6.56, -0.33], "O80": [8.75, 2.03, 8.69], "O81": [4.9, 4.87, 9.71], "O83": [1.35, 6.62, 8.71], "O89": [2.22, 8.57, 7.0], "O90": [2.67, 4.1, 8.78], "O96": [9.47, 2.49, 1.11], "O98": [7.29, 4.1, 8.5], "O100": [8.17, 5.97, 4.78], "O101": [1.23, 1.82, 4.87], "O102": [10.3, 4.12, 9.19], "K106": [8.68, 4.52, 0.05]}}, {"charge": "0", "unpaired_electrons": 1, "carriers": "some trapped elsewhere in the film", "formation_energy_in_r2scan_ev": 1.99, "bonds_of_the_added_K": "O at 2.44, O at 2.44, O at 2.44, O at 2.45, O at 2.48, O at 2.53, O at 2.77 Å", "atoms_with_most_spin": [{"atom": "Ga20", "spin": 0.42, "from_the_added_atom_angstrom": 3.1, "bonds": "O at 1.85, O at 1.90, O at 1.91 Å"}, {"atom": "O49", "spin": 0.1, "from_the_added_atom_angstrom": 4.8, "bonds": "Ga at 1.88, Ga at 1.90, Ga at 1.93 Å"}], "unpaired_electrons_tried_in_either_method": [1], "starts": {"HSE06": 3, "r²SCAN": 12}, "largest_force_ev_per_angstrom": 0.013, "relaxed_positions_of_atoms_that_moved_over_0.15_angstrom": {"Ga1": [6.06, 8.3, 4.7], "Ga2": [0.64, 3.6, 5.21], "Ga4": [3.77, 7.6, 6.82], "Ga10": [7.79, 6.67, 6.72], "Ga13": [9.87, 6.96, 4.55], "Ga14": [1.53, 3.63, 10.06], "Ga15": [8.34, 7.35, -0.35], "Ga16": [7.54, 4.28, 4.48], "Ga18": [3.17, 5.84, 9.61], "Ga19": [9.73, 3.85, 2.37], "Ga20": [5.61, 4.52, 0.98], "Ga24": [1.27, 8.41, 8.53], "Ga26": [8.49, 10.29, 9.71], "Ga27": [6.91, 2.58, 9.31], "Ga28": [0.9, 6.5, 1.13], "Ga30": [10.4, 5.72, 8.65], "Ga31": [4.83, 10.0, 2.41], "Ga32": [2.42, 4.31, 2.31], "Ga35": [7.54, 6.53, 2.6], "Ga36": [10.24, 0.97, 3.9], "Ga37": [4.78, 4.96, 5.72], "Ga38": [5.96, 5.65, 8.5], "Ga39": [8.8, 3.58, 7.36], "O46": [7.28, 7.04, 8.62], "O47": [5.68, 4.3, 4.28], "O48": [5.99, 6.03, 6.66], "O49": [4.23, 3.71, 2.01], "O51": [9.76, 2.85, 3.86], "O52": [5.89, 7.02, 3.37], "O54": [7.09, 0.83, 10.34], "O55": [4.4, 1.15, 2.36], "O57": [1.88, 2.8, 1.22], "O59": [4.91, 8.76, 6.05], "O61": [8.12, 4.72, 2.75], "O62": [4.21, 7.02, 0.45], "O63": [7.21, 6.52, 0.82], "O65": [10.37, 9.05, 9.06], "O68": [2.4, 9.21, 9.75], "O69": [0.93, 8.27, 1.54], "O74": [8.49, 8.94, 0.48], "O75": [5.59, 1.76, 8.27], "O77": [10.03, 6.52, -0.38], "O80": [8.66, 2.14, 8.67], "O81": [4.88, 4.9, 9.78], "O82": [4.73, 3.65, 6.96], "O83": [1.45, 6.57, 8.72], "O84": [6.68, 3.0, 0.53], "O86": [4.2, 7.05, 8.51], "O87": [7.42, 8.44, 6.03], "O88": [-0.04, 3.11, 6.93], "O89": [2.23, 8.52, 7.0], "O90": [2.69, 4.1, 8.77], "O97": [10.05, 8.21, 5.95], "O98": [7.18, 4.19, 8.46], "O99": [9.18, 5.49, 7.32], "O100": [8.16, 6.04, 4.95], "O101": [1.2, 1.78, 4.96], "K106": [8.53, 4.63, 0.02]}}]}